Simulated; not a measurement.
{"series": "H going under CoSi₂(110)", "what_changes": "the coverage", "about": "These values are gathered from the members' own records, and the series may have further members that aren't given here. A pair of members is compared in the methods that have both. The methods disagree on it if two put it in opposite orders, each by more than any stated margin, and it's otherwise too close to tell if one is within that margin. Signs are counted likewise. A percentage is null where the mean size is within the margin. Agreement between methods doesn't show that they're right.", "quantities": [{"quantity": "the shallow state's energy over that on the face, in eV", "methods_and_checks": ["Plane-wave PAW DFT in VASP 6.6.1, with its usual datasets at 450 eV. rev-vdW-DF2 made the structures, from the proposals of the learned potential PET-MAD. RPBE, BEEF-vdW and r²SCAN+rVV10 are single points on those, with all lengths scaled to each one's own lattice. The face is an ideal one, in a small cell with no other defect, and energies are electronic unless they say otherwise. The shallow zone is the first 2 to 3 Å under the face, and the deep one the next as many. The values are for one atom going under, while any others stay on the face. Our check against measurements, mostly quoted ones, had only lone atoms in pure metals, with no halogen and only two on a lattice site. It added the interstitials' zero-point energies. For the deepest H's energy against the enthalpy of solution in the bulk, in 14 cases (H), rev-vdW-DF2 was off by a mean 0.11 eV (24% of their mean size), and by 21% in the changes between them, which met our mark. The first figure is 42% in RPBE, 52% in BEEF-vdW and 23% in r²SCAN+rVV10. For the face's state against the deepest, beside the enthalpy of segregation, in 15 cases (C, S, Si and H), rev-vdW-DF2 was off by a mean 0.29 eV (23% of their mean size), and by 56% in the changes between them, which missed our mark. The first figure is 25% in RPBE, 25% in BEEF-vdW and 30% in r²SCAN+rVV10. Those on a lattice site were off by 0.70 eV (50%) and 0.75 eV (79%), against measurements that we had marked beforehand as weak. For the barriers against measured ones, most of which are of diffusion in the bulk and were set beside the inner hop's, in 15 cases (C, H, N and O), rev-vdW-DF2 was off by a mean 0.24 eV (18% of their mean size), and by 34% in the changes between them, which missed our mark. The first figure is 17% in RPBE, 19% in BEEF-vdW and 19% in r²SCAN+rVV10."], "members": [{"member": "1.2 on each nm²", "rev-vdW-DF2": 1.0, "RPBE": 1.01, "BEEF-vdW": 1.05, "r²SCAN+rVV10": 1.17}, {"member": "9.9 on each nm²", "note": "The state on the face isn't the lowest that was found. A structure with a further guest on another site lies 0.19 eV lower, in rev-vdW-DF2 on the structures' mesh, and such structures weren't sought for themselves. The top before the shallow state is mainly a motion of other atoms than the one that goes in, so its prefactors are rough.", "rev-vdW-DF2": 1.19, "RPBE": 1.21, "BEEF-vdW": 1.24, "r²SCAN+rVV10": 1.38}], "agreement": {"margin": 0.05, "all methods": {"on_each_member's_sign": {"agree": 2, "disagree": 0}, "on_each_pair's_order": {"agree": 1, "disagree": 0}}, "RPBE against rev-vdW-DF2": {"on_each_member's_sign": {"agree": 2, "disagree": 0}, "on_each_pair's_order": {"agree": 1, "disagree": 0}, "mean_difference": 0.015, "mean_absolute_difference_as_percent_of_the_mean_size": 1.4, "mean_absolute_difference_in_changes_between_members_as_percent_of_their_mean_size": 5.3}, "BEEF-vdW against rev-vdW-DF2": {"on_each_member's_sign": {"agree": 2, "disagree": 0}, "on_each_pair's_order": {"agree": 1, "disagree": 0}, "mean_difference": 0.05, "mean_absolute_difference_as_percent_of_the_mean_size": 4.6, "mean_absolute_difference_in_changes_between_members_as_percent_of_their_mean_size": 0.0}, "r²SCAN+rVV10 against rev-vdW-DF2": {"on_each_member's_sign": {"agree": 2, "disagree": 0}, "on_each_pair's_order": {"agree": 1, "disagree": 0}, "mean_difference": 0.18, "mean_absolute_difference_as_percent_of_the_mean_size": 16.4, "mean_absolute_difference_in_changes_between_members_as_percent_of_their_mean_size": 10.5}}}, {"quantity": "the deep state's energy over that on the face, in eV", "methods_and_checks": ["Plane-wave PAW DFT in VASP 6.6.1, with its usual datasets at 450 eV. rev-vdW-DF2 made the structures, from the proposals of the learned potential PET-MAD. RPBE, BEEF-vdW and r²SCAN+rVV10 are single points on those, with all lengths scaled to each one's own lattice. The face is an ideal one, in a small cell with no other defect, and energies are electronic unless they say otherwise. The shallow zone is the first 2 to 3 Å under the face, and the deep one the next as many. The values are for one atom going under, while any others stay on the face. Our check against measurements, mostly quoted ones, had only lone atoms in pure metals, with no halogen and only two on a lattice site. It added the interstitials' zero-point energies. For the deepest H's energy against the enthalpy of solution in the bulk, in 14 cases (H), rev-vdW-DF2 was off by a mean 0.11 eV (24% of their mean size), and by 21% in the changes between them, which met our mark. The first figure is 42% in RPBE, 52% in BEEF-vdW and 23% in r²SCAN+rVV10. For the face's state against the deepest, beside the enthalpy of segregation, in 15 cases (C, S, Si and H), rev-vdW-DF2 was off by a mean 0.29 eV (23% of their mean size), and by 56% in the changes between them, which missed our mark. The first figure is 25% in RPBE, 25% in BEEF-vdW and 30% in r²SCAN+rVV10. Those on a lattice site were off by 0.70 eV (50%) and 0.75 eV (79%), against measurements that we had marked beforehand as weak. For the barriers against measured ones, most of which are of diffusion in the bulk and were set beside the inner hop's, in 15 cases (C, H, N and O), rev-vdW-DF2 was off by a mean 0.24 eV (18% of their mean size), and by 34% in the changes between them, which missed our mark. The first figure is 17% in RPBE, 19% in BEEF-vdW and 19% in r²SCAN+rVV10."], "members": [{"member": "1.2 on each nm²", "rev-vdW-DF2": 1.04, "RPBE": 1.01, "BEEF-vdW": 1.05, "r²SCAN+rVV10": 1.16}, {"member": "9.9 on each nm²", "note": "The state on the face isn't the lowest that was found. A structure with a further guest on another site lies 0.19 eV lower, in rev-vdW-DF2 on the structures' mesh, and such structures weren't sought for themselves. The top before the shallow state is mainly a motion of other atoms than the one that goes in, so its prefactors are rough.", "rev-vdW-DF2": 1.24, "RPBE": 1.24, "BEEF-vdW": 1.29, "r²SCAN+rVV10": 1.41}], "agreement": {"margin": 0.05, "all methods": {"on_each_member's_sign": {"agree": 2, "disagree": 0}, "on_each_pair's_order": {"agree": 1, "disagree": 0}}, "RPBE against rev-vdW-DF2": {"on_each_member's_sign": {"agree": 2, "disagree": 0}, "on_each_pair's_order": {"agree": 1, "disagree": 0}, "mean_difference": -0.015, "mean_absolute_difference_as_percent_of_the_mean_size": 1.3, "mean_absolute_difference_in_changes_between_members_as_percent_of_their_mean_size": 15.0}, "BEEF-vdW against rev-vdW-DF2": {"on_each_member's_sign": {"agree": 2, "disagree": 0}, "on_each_pair's_order": {"agree": 1, "disagree": 0}, "mean_difference": 0.03, "mean_absolute_difference_as_percent_of_the_mean_size": 2.6, "mean_absolute_difference_in_changes_between_members_as_percent_of_their_mean_size": 20.0}, "r²SCAN+rVV10 against rev-vdW-DF2": {"on_each_member's_sign": {"agree": 2, "disagree": 0}, "on_each_pair's_order": {"agree": 1, "disagree": 0}, "mean_difference": 0.145, "mean_absolute_difference_as_percent_of_the_mean_size": 12.7, "mean_absolute_difference_in_changes_between_members_as_percent_of_their_mean_size": 25.0}}}, {"quantity": "the barrier from the face to the shallow state, in eV", "methods_and_checks": ["Plane-wave PAW DFT in VASP 6.6.1, with its usual datasets at 450 eV. rev-vdW-DF2 made the structures, from the proposals of the learned potential PET-MAD. RPBE, BEEF-vdW and r²SCAN+rVV10 are single points on those, with all lengths scaled to each one's own lattice. The face is an ideal one, in a small cell with no other defect, and energies are electronic unless they say otherwise. The shallow zone is the first 2 to 3 Å under the face, and the deep one the next as many. The values are for one atom going under, while any others stay on the face. Our check against measurements, mostly quoted ones, had only lone atoms in pure metals, with no halogen and only two on a lattice site. It added the interstitials' zero-point energies. For the deepest H's energy against the enthalpy of solution in the bulk, in 14 cases (H), rev-vdW-DF2 was off by a mean 0.11 eV (24% of their mean size), and by 21% in the changes between them, which met our mark. The first figure is 42% in RPBE, 52% in BEEF-vdW and 23% in r²SCAN+rVV10. For the face's state against the deepest, beside the enthalpy of segregation, in 15 cases (C, S, Si and H), rev-vdW-DF2 was off by a mean 0.29 eV (23% of their mean size), and by 56% in the changes between them, which missed our mark. The first figure is 25% in RPBE, 25% in BEEF-vdW and 30% in r²SCAN+rVV10. Those on a lattice site were off by 0.70 eV (50%) and 0.75 eV (79%), against measurements that we had marked beforehand as weak. For the barriers against measured ones, most of which are of diffusion in the bulk and were set beside the inner hop's, in 15 cases (C, H, N and O), rev-vdW-DF2 was off by a mean 0.24 eV (18% of their mean size), and by 34% in the changes between them, which missed our mark. The first figure is 17% in RPBE, 19% in BEEF-vdW and 19% in r²SCAN+rVV10."], "members": [{"member": "1.2 on each nm²", "rev-vdW-DF2": 1.06, "RPBE": 1.07, "BEEF-vdW": 1.09, "r²SCAN+rVV10": 1.21}, {"member": "9.9 on each nm²", "note": "The state on the face isn't the lowest that was found. A structure with a further guest on another site lies 0.19 eV lower, in rev-vdW-DF2 on the structures' mesh, and such structures weren't sought for themselves. The top before the shallow state is mainly a motion of other atoms than the one that goes in, so its prefactors are rough.", "rev-vdW-DF2": 1.27, "RPBE": 1.29, "BEEF-vdW": 1.35, "r²SCAN+rVV10": 1.44}], "agreement": {"margin": 0.05, "all methods": {"on_each_member's_sign": {"agree": 2, "disagree": 0}, "on_each_pair's_order": {"agree": 1, "disagree": 0}}, "RPBE against rev-vdW-DF2": {"on_each_member's_sign": {"agree": 2, "disagree": 0}, "on_each_pair's_order": {"agree": 1, "disagree": 0}, "mean_difference": 0.015, "mean_absolute_difference_as_percent_of_the_mean_size": 1.3, "mean_absolute_difference_in_changes_between_members_as_percent_of_their_mean_size": 4.8}, "BEEF-vdW against rev-vdW-DF2": {"on_each_member's_sign": {"agree": 2, "disagree": 0}, "on_each_pair's_order": {"agree": 1, "disagree": 0}, "mean_difference": 0.055, "mean_absolute_difference_as_percent_of_the_mean_size": 4.7, "mean_absolute_difference_in_changes_between_members_as_percent_of_their_mean_size": 23.8}, "r²SCAN+rVV10 against rev-vdW-DF2": {"on_each_member's_sign": {"agree": 2, "disagree": 0}, "on_each_pair's_order": {"agree": 1, "disagree": 0}, "mean_difference": 0.16, "mean_absolute_difference_as_percent_of_the_mean_size": 13.7, "mean_absolute_difference_in_changes_between_members_as_percent_of_their_mean_size": 9.5}}}]}